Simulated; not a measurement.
{"formula": "SrCaPd2", "space_group": "P4/mmm", "property": "orbital make-up of the electronic states", "method": {"name": "r²SCAN, with Löwdin's projections of the states", "program": "our DFT code", "known_error": "In our tests on 61 crystals, our DFT code and VASP agreed within 0.05 eV on a centre and 1 point on a share nine times in ten, but another choice of orbitals often changes a share by 10 to 60% of itself, and typically moves a centre by 0.1 eV, or by 0.3 for an early metal's d and 0.7 for a metal's p."}, "notes": ["Our DFT code projects the states on free atoms' orbitals, made orthogonal by Löwdin's method, and our own script averages over energy, so counts and shares are approximate.", "A shell's centre is the mean energy of the middle 80% of its filled states, over all its element's atoms, and its marks are the means around their 10% and 90% points. Its count includes its share of the bonds, so a formally empty shell has one too.", "Energies are from the Fermi level, and states are counted down to −12 eV. A shell may have gaps between its marks, so its centre is a mean and needn't be a level. Weight in a distant band can pull a mark far out, and the centre too.", "Densities of states are of both spins, and are converged to about 5%, except beside narrow peaks and in dips. Those at the Fermi level are averaged over about 0.1 eV, so beside a steep edge they take in its tail.", "The rest of the states lies in shells that aren't named, such as most elements' outer s, or in no orbital, as between the atoms. Most metals' empty p shells aren't projected on, so their neighbours' counts and shares take in part of that weight.", "The empty d shells of Sr and Ca are projected on for the shares, and not for the counts.", "The d shells of Sr and Ca are wide enough to take in part of the neighbours' states, so their weight at the Fermi level can be too high."], "structure": {"cell": {"a": 5.105, "c": 3.601}, "sites": [["Sr", "1a", 0, 0, 0], ["Ca", "1c", 0.5, 0.5, 0], ["Pd", "2e", 0, 0.5, 0.5]], "relaxed_in": "r²SCAN", "starting_structure": "a calculated one from the Alexandria database"}, "values": {"filled_shells": {"Pd 4d": {"electrons_per_atom": 9.7, "centre_eV": -2.44, "lower_mark_eV": -3.0, "upper_mark_eV": -1.8}}, "states_at_the_fermi_level_per_eV_per_atom": 0.34, "mean_states_per_eV_per_atom_in_ranges_from_the_fermi_level": {"−1.5 to 0 eV": 0.42, "−0.3 to 0 eV": 0.42, "0 to 0.3 eV": 0.23, "0 to 1.5 eV": 0.42}, "shares_at_the_fermi_level_percent": {"Sr 4d": 26, "Pd 4d": 24, "Ca 3d": 19, "the rest": 32}, "states_at_the_fermi_level_per_eV_per_atom_of_its_element": {"Sr 4d": 0.36, "Ca 3d": 0.26, "Pd 4d": 0.16}}, "ground_state": {"method": "r²SCAN", "program": "our DFT code", "energy_above_hull_meV_per_atom": 67, "magnetic_order": "none"}, "notes_on_the_results": {"notes": ["Within 1.5 eV of the Fermi level the density of states, per eV and atom and averaged over about 0.1 eV, is highest (0.74) at the lower end of that range. Within 1.5 eV of the Fermi level it is lowest (0.21) at +0.20 eV.", "The remaining notes are on the crystal's structure and ground state.", "Another structure of this formula, one from Alexandria in space group Amm2, lies 51 meV per atom below the crystal."]}, "run_times": {"this_property": ["Our DFT code, r²SCAN single point with density of states, 2 runs (4 atoms, 490 k-points, 3,042-point k-mesh for the density of states): 21 to 22 s each on 4 vCPUs (Intel Xeon).", "Of these, the runs added for the analysis of the shells (methods run: r²SCAN) used 84 vCPU-seconds.", "Of these, the runs added for the analysis of the Fermi level (methods run: r²SCAN) used 88 vCPU-seconds.", "A calculation may also rest on runs that weren't added for it."]}}